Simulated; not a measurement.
{"formula": "SrMoO3(HAsO4)·H2O", "space_group": "C2/c", "property": "orbital make-up of the electronic states", "method": {"name": "r²SCAN, with Löwdin's projections of the states", "program": "our DFT code", "known_error": "In our tests on 61 crystals, our DFT code and VASP agreed within 0.05 eV on a centre and 1 point on a share nine times in ten, but another choice of orbitals often changes a share by 10 to 60% of itself, and typically moves a centre by 0.1 eV, or by 0.3 for an early metal's d and 0.7 for a metal's p."}, "notes": ["Our DFT code projects the states on free atoms' orbitals, made orthogonal by Löwdin's method, and our own script averages over energy, so counts and shares are approximate.", "A shell's centre is the mean energy of the middle 80% of its filled states, over all its element's atoms, and its marks are the means around their 10% and 90% points. Its count includes its share of the bonds, so a formally empty shell has one too.", "What a shell has below the lowest energy that is counted, as in the 2s bands of N, O and F, is left out, so its count can be short.", "Energies are from the valence-band top, and states are counted down to −12 eV, or −17 for As 4s. A shell may have gaps between its marks, so its centre is a mean and needn't be a level. Weight in a distant band can pull a mark far out, and the centre too.", "The shares of the highest filled and the lowest empty state are means over any states that are degenerate with them. Those within 0.3 eV can differ, since a flatter band nearby can outweigh that state.", "The rest of the states lies in shells that aren't named, such as most elements' outer s, or in no orbital, as between the atoms. Most metals' empty p shells aren't projected on, so their neighbours' counts and shares take in part of that weight.", "The empty d shell of Sr is projected on for the shares, and not for the counts.", "The d shell of Sr is wide enough to take in part of the neighbours' states, so its weight in the filled states can be too high.", "The remaining notes are on the crystal's structure and ground state.", "In a wide-gap oxide of Ti, V, Nb, Ta, Mo or W, the gap in r²SCAN is typically 0 to 15% below the measured edge of absorption, by our tests."], "caution": "The crystal's structure or ground state is in some doubt; see the notes after the results.", "structure": {"cell": {"a": 15.667, "b": 9.981, "c": 9.781, "beta": 116.8}, "sites": [["Sr", "8f", 0.0947, 0.2163, 0.1214], ["Mo", "8f", 0.1473, 0.3956, 0.7683], ["H", "8f", 0.0672, 0.1386, 0.6683], ["H", "8f", 0.1187, 0.2668, 0.4558], ["H", "8f", 0.1306, 0.1139, 0.4606], ["As", "8f", 0.2049, 0.0671, 0.8529], ["O", "8f", 0.0594, 0.3093, 0.6111], ["O", "8f", 0.0859, 0.0468, 0.7088], ["O", "8f", 0.0936, 0.1871, 0.3939], ["O", "8f", 0.124, 0.3435, 0.9175], ["O", "8f", 0.113, 0.4376, 0.2421], ["O", "8f", 0.2006, 0.0551, 1.0213], ["O", "8f", 0.2357, 0.2113, 0.8006], ["O", "8f", 0.2562, 0.0721, 0.3267]], "relaxed_in": "r²SCAN", "starting_structure": "a calculated one from the Materials Project"}, "values": {"filled_shells": {"Mo 4d": {"electrons_per_atom": 3.4, "centre_eV": -3.54, "lower_mark_eV": -5.0, "upper_mark_eV": -2.3}, "H 1s": {"electrons_per_atom": 0.3, "centre_eV": -6.71, "lower_mark_eV": -8.0, "upper_mark_eV": -3.9}, "As 4s": {"electrons_per_atom": 0.6, "centre_eV": -8.76, "lower_mark_eV": -9.1, "upper_mark_eV": -6.5}, "As 4p": {"electrons_per_atom": 1.2, "centre_eV": -4.9, "lower_mark_eV": -6.6, "upper_mark_eV": -2.6}, "O 2p": {"electrons_per_atom": 4.9, "centre_eV": -2.46, "lower_mark_eV": -5.9, "upper_mark_eV": -0.5}}, "shares_within_0.3_eV_of_the_valence_band_top_percent": {"O 2p": 97, "Mo 4d": 1, "the rest": 1}, "shares_within_0.3_eV_of_the_conduction_band_bottom_percent": {"Mo 4d": 50, "O 2p": 30, "As 4s": 5, "Sr 4d": 4, "As 4p": 1, "H 1s": 1, "the rest": 9}, "shares_of_the_highest_filled_state_percent": {"O 2p": 97, "Mo 4d": 1, "Sr 4d": 1, "the rest": 1}, "shares_of_the_lowest_empty_state_percent": {"Mo 4d": 44, "O 2p": 27, "As 4s": 9, "Sr 4d": 4, "H 1s": 2, "the rest": 13}}, "ground_state": {"method": "r²SCAN", "program": "our DFT code", "energy_above_hull_meV_per_atom": 44, "magnetic_order": "none"}, "notes_on_the_results": {"notes": ["The remaining notes are on the crystal's structure and ground state.", "The crystal's relaxation moved far from the starting structure."]}, "run_times": {"this_property": ["Our DFT code, r²SCAN single point with density of states, 2 runs (56 atoms, 3×3×3 k-mesh, 7×7×7 k-mesh for the density of states): 2.2 to 2.5 min each on 16 vCPUs (AMD EPYC).", "Of these, the runs added for the analysis of the shells (methods run: r²SCAN) used 41 vCPU-minutes.", "Of these, the runs added for the analysis of the band edges (methods run: r²SCAN) used 35 vCPU-minutes.", "A calculation may also rest on runs that weren't added for it."]}}